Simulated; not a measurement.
{"formula": "Ca3Al2Ge3", "space_group": "Pnma", "property": "relaxed structure and formation energy", "method": {"name": "r²SCAN", "program": "dft", "known_error": "On alloys and other crystals with few anions or none in our tests, it missed measured formation enthalpies by 0.05 eV per atom and volumes by 1.5% on average. Its competing phases and elements may have used one too. Put on one zero, their energies agreed within 0.13 meV per atom in nine of ten, but about one magnetic run in fifty ended in another state."}, "notes": ["A learned potential took the relaxation's first steps, and DFT finished it. No distortion of lower symmetry was looked for, except any that an order of spins or orbitals brings, so the crystal may be unstable against one.", "The hull is built from a list of measured and predicted phases of these elements, in the same method. Most of those were relaxed by a learned potential and then loosely by DFT, which in a few left the potential's cell as it was.", "A label such as Ca1 counts that element's sites, in the structure's order.", "The formation energy is relative to fcc Ca, fcc Al and diamond Ge.", "Our list of phases has no other structure of this formula, so none was compared."], "caution": "Some of these results are doubtful; see the notes after them.", "values": {"formation_energy_eV_per_atom": -0.628, "energy_above_hull_meV_per_atom": 0, "cohesive_energy_eV_per_atom": 3.76, "band_gap_eV": 0.0, "states_at_fermi_level_per_eV_per_atom": 0.03, "unenhanced_sommerfeld_coefficient_mJ_per_K2_per_mol_of_atoms": 0.08, "density_g_per_cm3": 3.57, "volume_Å3_per_atom": 22.78, "magnetic_order": "none", "dimensions_of_bonding": 3, "is_polar": false, "nearest_neighbours_Å": {"Al–Ge": 2.54, "Ca–Ge": 3.0}, "neighbours": {"Ca1": "5 Ge (2 at 3.00, 2 at 3.08 and 1 at 3.49 Å), 3 Al (2 at 3.25 and 1 at 3.40 Å) and 3 Ca (2 at 3.71 and 1 at 3.80 Å) [1 more Ge at 3.84 Å]", "Ca2": "6 Ge at 3.00 to 3.26 Å, 3 Al (1 at 3.15 and 2 at 3.48 Å) and 1 Ca at 3.70 Å", "Ca3": "6 Ge at 3.03 to 3.47 Å, 5 Al (2 at 3.05, 2 at 3.28 and 1 at 3.32 Å) and 4 Ca (1 at 3.70, 2 at 3.78 and 1 at 3.80 Å)", "Al1": "4 Ge (2 at 2.54, 1 at 2.62 and 1 at 2.80 Å) and 5 Ca (2 at 3.05, 1 at 3.40 and 2 at 3.48 Å)", "Al2": "4 Ge (1 at 2.59, 2 at 2.62 and 1 at 2.64 Å) and 6 Ca at 3.15 to 3.32 Å", "Ge1": "2 Al at 2.64 and 2.80 Å and 7 Ca (2 at 3.08, 4 at 3.09 and 1 at 3.49 Å)", "Ge2": "3 Al (2 at 2.54 and 1 at 2.59 Å) and 5 Ca (3 at 3.00, 1 at 3.05 and 1 at 3.47 Å)", "Ge3": "3 Al at 2.62 Å and 5 Ca (1 at 3.03, 2 at 3.13 and 2 at 3.26 Å) [1 more Ca at 3.84 Å]"}, "lowest_mixture_of_other_formulas": [{"formula": "Ca10Al6Ge9", "space_group": "R-3m", "share_of_atoms": 0.781, "formation_energy_eV_per_atom": -0.635, "structure_is_from": "the Materials Project"}, {"formula": "CaAl2Ge2", "space_group": "P-3m1", "share_of_atoms": 0.156, "formation_energy_eV_per_atom": -0.481, "structure_is_from": "the Materials Project"}, {"formula": "CaGe", "space_group": "Cmcm", "share_of_atoms": 0.062, "formation_energy_eV_per_atom": -0.757, "structure_is_from": "the Materials Project"}], "energy_above_that_mixture_meV_per_atom": -10}, "structure": {"cell": {"a": 11.393, "b": 4.331, "c": 14.775}, "sites": [["Ca", "4c", 0.1055, 0.25, 0.0618], ["Ca", "4c", 0.1231, 0.25, 0.7967], ["Ca", "4c", 0.3947, 0.25, 0.9336], ["Al", "4c", 0.1381, 0.25, 0.2902], ["Al", "4c", 0.1846, 0.25, 0.589], ["Ge", "4c", 0.2988, 0.25, 0.4337], ["Ge", "4c", 0.3602, 0.25, 0.7003], ["Ge", "4c", 0.4287, 0.25, 0.1366]], "relaxed_in": "r²SCAN", "before_relaxation": {"source": "a calculated one from the Materials Project", "space_group": "Pnma", "cell": {"a": 11.392, "b": 4.336, "c": 14.78}, "sites": [["Ca", "4c", 0.1057, 0.25, 0.0622], ["Ca", "4c", 0.1225, 0.25, 0.797], ["Ca", "4c", 0.3943, 0.25, 0.9337], ["Al", "4c", 0.1386, 0.25, 0.2906], ["Al", "4c", 0.1842, 0.25, 0.589], ["Ge", "4c", 0.2992, 0.25, 0.4339], ["Ge", "4c", 0.3595, 0.25, 0.7008], ["Ge", "4c", 0.4289, 0.25, 0.1366]]}}, "notes_on_the_results": {"notes": ["The states at the Fermi level are averaged over about 0.1 eV. Its bands overlap so little that this average may be what gives it most of them, so they and the Sommerfeld coefficient are only rough.", "The relaxed crystal is itself among the listed phases, one from the Materials Project, and the Materials Project or the COD lists a sample in its space group.", "No moments survive from a start with parallel spins.", "It has no gap, as the valence and conduction bands overlap, by at least 0.11 eV.", "Its bands, in r²SCAN, touch or overlap only slightly, and that functional can close a real gap."]}, "run_times": {"relaxation_and_ground_state": ["The learned potential PET-MAD, first guess at the structure, which DFT may not use (32 atoms): 13 s on 4 vCPUs (AMD EPYC).", "r²SCAN single point (32 atoms, 12 k-points, spin-polarised): 53 s on 4 vCPUs (AMD EPYC).", "r²SCAN single point, 3 runs (32 atoms): from 14 s (48 k-points, light settings) to 32 s (144 k-points) on 16 vCPUs (AMD EPYC), summing to 68 s.", "r²SCAN relaxation (32 atoms, 60 k-points, 6 steps): 37 s on 16 vCPUs (AMD EPYC).", "r²SCAN single point with band energies, 3 runs (32 atoms, 72 k-points): from 25 s (bands at 13 k-points) to 52 s (bands at 85 k-points) on 16 vCPUs (AMD EPYC), summing to 1.8 min.", "Together these used 60 vCPU-minutes."]}}